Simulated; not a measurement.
{"formula": "RhSeF", "space_group": "C2/m", "property": "band gap", "method": {"name": "HSE06, without phonons or spin–orbit coupling, but for the values that name the coupling", "program": "dft"}, "notes": ["HSE06's band edges were sought on its k-mesh, at points where the ground state's bands lie at or near their edges, and where its own levels pointed to a narrower gap. So a place that symmetry doesn't fix is usually taken from those bands, and is only rough.", "Coordinates of k are in the reciprocal axes of the conventional cell."], "structure": {"cell": {"a": 11.767, "b": 3.403, "c": 6.071, "beta": 124.5}, "sites": [["Rh", "4i", 0.2513, 0, 0.2438], ["Se", "4i", 0.1229, 0, 0.4379], ["F", "4i", 0.3564, 0, 0.0433]], "relaxed_in": "r²SCAN+rVV10", "starting_structure": "a calculated one, made by putting other elements into a structure from the Materials Project or the Crystallography Open Database and relaxing it with the learned potential PET-OMat"}, "values": {"band_gap_eV": 1.97, "gap_type": "indirect", "valence_top_at": "zone-boundary point k = (1, 0, −0.5)", "conduction_bottom_at": "near k = (1, 0.37, 0)", "least_direct_gap_eV": 2.03, "least_direct_gap_at": "near k = (0.66, 0, −0.39)", "band_gap_with_spin_orbit_eV": 1.96}, "ground_state": {"method": "r²SCAN+rVV10", "program": "dft", "energy_above_hull_meV_per_atom": 27, "band_gap_eV": 0.95, "magnetic_order": "none"}, "notes_on_the_results": {"notes": ["The gap with spin–orbit coupling is HSE06's, less the 0.01 eV that the coupling takes from the gap in r²SCAN on this structure.", "The remaining notes are on the crystal's structure and ground state.", "The crystal lies 27 meV per atom above another structure of this formula, one from OQMD in space group P3m1."], "on_the_method": {"known_error": "In our tests on 13 compounds of Ru, Rh or Os without moments, to which it gave under 2.3 eV, HSE06's gap was always wider than the measured one, by 0.35 eV on average."}}, "run_times": {"this_property": ["HSE06 single point with band energies (6 atoms, 225 k-points, bands at 10 k-points): 32 s on 16 vCPUs (AMD EPYC).", "r²SCAN single point, 2 runs (6 atoms): 5 s (96 k-points) and 9 s (384 k-points) on 4 vCPUs (AMD EPYC).", "r²SCAN single point with band energies (6 atoms, 225 k-points, bands at 387 k-points): 7 s on 16 vCPUs (AMD EPYC).", "r²SCAN single point with band energies, 2 runs (6 atoms, 225 k-points): 9 s (bands at 35 k-points) and 10 s (bands at 39 k-points) on 4 vCPUs (AMD EPYC).", "r²SCAN+SOC single point with band energies (6 atoms, 200 k-points, with a search for the band edges over many further k-points): 10 s on 16 vCPUs (AMD EPYC).", "Together these used 15 vCPU-minutes.", "Of these, the runs added for a study of the band edges with spin–orbit coupling (methods run: r²SCAN, r²SCAN+SOC) used 6.7 vCPU-minutes.", "A calculation may also rest on runs that weren't added for it."]}}